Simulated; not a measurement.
{"film": "amorphous InGaZnO₄ of low density (5.24 g/cm³)", "defect": "one H in an oxygen vacancy", "method": "Plane-wave PAW DFT in VASP 6.6.1, with the potentials In_d, Ga_d_GW, Zn, O and H, at 450 eV, in a periodic amorphous cell of about 72 metal atoms, made self-consistent at the one k-point (¼, ¼, ¼). Each run begins with a rough one in PBEsol, which in a charged cell gives a BRMIX warning, as it starts from neutral atoms. Every run is a single point at a structure that r²SCAN relaxed in our DFT code, in a cell that a learned potential had quenched. A defect's structure is a minimum from a search about one site. It needn't be the lowest there, nor its charge the stable one. The cell has one defect for about 100 O, and a uniform background cancels any charge. Its O are matched to the perfect film's by the least movement, which also names any vacant site, and a distance from the defect is from the nearest of that site and its H. r²SCAN and LAK are meta-GGAs, and HSE06 is a screened hybrid. A shift is a core electron's binding energy, as XPS sees it, less its element's mean in the perfect cell. An initial-state shift has no hole, and is that of the depth of r²SCAN's 1s level, for the metals too. A shift with the hole comes from the cost in total energy of taking an electron from one atom's O 1s, In 3d, Ga 2p or Zn 2p shell and out of the cell, while the valence electrons relax, without spin, and the atoms and the other core electrons are held. That cost less the 1s level's depth is set against its mean over eight O, or two atoms of that metal, drawn at random from the perfect cell, and the difference is added to the initial-state shift. A defect's cell is aligned with the perfect one on the levels of the half of the atoms that lie furthest from the defect. The atoms described are any hydroxyl's O, the nearest metal to any H on metal and, where electrons are trapped, the nearby metal or pair of metals whose spheres gain most s electrons in r²SCAN. Beside an H, those must also match the metals that hold the electrons in our DFT code. If that leaves no O or no metal, the most changed one is added, which is that within 4 Å whose 1s level the defect moves most, up or down. In, Ga and Zn count as bonded to O within 2.65, 2.35 and 2.5 Å, and to H within 2.45, 2.2 and 2.25, and H to O within 1.3.", "film's_making": "The film is modelled by 8 cubic, periodic and stoichiometric cells of 168 atoms, with no surface and no hydrogen of their own. A learned potential cooled each from a melt, at 10 K/ps from 1,900 to 700 K, in a swollen box that it then released, which left it less dense, with wider voids. r²SCAN relaxed the cells to zero pressure, though a cube keeps a shear stress of about 1 GPa, and aged them: it put a vacancy (neutral, and +2) or a proton at each O, or a hydride beside each metal atom, relaxed, undid that and relaxed again, and kept any form that was over 0.04 eV lower with no O–O or metal–metal bond. A wider search can still find lower ones. A sputtered or ALD film isn't made so, and its structure may differ.", "known_errors": "An initial-state shift can have the wrong sign beside a defect: in our first 450 or so defects, r²SCAN's hole added 0.4 to 1.0 eV at a hydroxyl, and took 0.3 to 1.0 eV from a metal with trapped electrons, 0.2 ± 0.1 from a hydride's metal and 0.1 ± 0.2 from an O beside a vacancy. Beside a charged defect that was alone, with no free carriers, the shifts would be roughly 0.2 eV higher for each positive charge and lower for each negative one, which can be 100% of them, and that isn't added. The few drawn atoms leave the zero of the shifts with a hole unsure by about 0.04 eV, or 8% of a shift of 0.5 eV. In five defects' cells, a cutoff of 600 eV or four k-points moved r²SCAN's shifts by at most 0.01 eV, or 2% of their mean size. Between gases, such shifts were within about 5% of those of PySCF with all electrons, though each metal had only two or three gases. No larger cell was tried, and no second code has repeated a film.", "lab_check": "Against hydroxyls' measured O 1s shifts in eight crystalline hydroxides and oxyhydroxides, r²SCAN's were 14% (0.16 eV) off on average, mostly too small, which passes our bar of 25%. LAK's and HSE06's were 12% off. In amorphous InGaZnO₄, ZnGa₂O₄ and ZnAl₂O₄, seven separations of O 1s from a metal's line, less the same in that metal's own oxide, were 92% (0.23 eV) off in r²SCAN, which misses that bar, though the sources themselves scatter by 0.1 to 0.3 eV. The shifts of metal–metal bonds in GaSe and InSe had the right sign and were 33% too small, but are too few for a test. No shift at a vacancy or a hydride was checked.", "series": "XPS shifts: single H atoms in oxygen vacancies in amorphous InGaZnO₄ of low density (5.24 g/cm³)", "cell": {"name": "cell 4, site 93", "atoms_with_no_defect": "In24 Ga24 Zn24 O96", "side_Å": 13.5, "film's_density_g/cm³": 5.24}, "charge": "+1", "hydrogen_is": "H on metal", "metals_about_the_vacant_site_in_the_perfect_film": "Ga2Zn", "atoms_within_4_Å_of_the_defect_or_described_below,_by_their_numbers_in_this_cell,_xyz_in_Å": "the vacant site: 0.18 0.32 0.37; H 167: 0.00 0.00 0.00; Ga 26: -0.39 -1.46 0.41; Zn 48: -1.80 1.90 -0.41; O 99: 1.62 2.58 0.74; O 97: 2.20 0.78 -1.47; O 124: -2.79 0.24 -0.16; O 116: 1.11 -2.49 0.65; O 115: -1.43 -1.47 1.94; O 137: -0.83 1.65 -2.29; O 73: -1.47 -2.41 -0.91; Ga 38: 3.02 1.49 0.07; Zn 53: 2.72 -1.56 0.63; Ga 28: 0.97 1.78 -2.48; In 19: 0.41 2.86 2.48; O 128: -1.38 3.12 1.29; Ga 39: -2.99 -1.23 -1.25; Zn 68: -3.17 -0.45 1.59; O 114: 3.76 0.04 0.87; O 150: -0.62 1.47 3.83", "about_this_form": ["The perfect film here is a lower form of the cell, to which the search for this defect led, though the drawn atoms are the first form's."], "atoms": [{"line": "O 1s of atom 128", "is": "the most changed O within 4 Å", "neighbours_(and_how_many_O_each_metal_has)": "Zn at 2.04 Å (4 O), Zn at 2.05 Å (4 O), Zn at 2.13 Å (4 O), In at 2.16 Å (5 O)", "from_the_defect_Å": 3.33, "in_the_perfect_film": "Zn at 2.04 Å (4 O), Zn at 2.04 Å (4 O), In at 2.12 Å (5 O), Zn at 2.19 Å (5 O)", "moved_from_there_Å": 0.04, "initial-state_shift_in_r²SCAN_eV": 0.68, "of_which_the_change_from_the_perfect_film_eV": 0.16, "shift_with_the_hole_eV": {"r²SCAN": 0.32, "LAK": 0.32, "HSE06": 0.32}}, {"line": "Ga 2p of atom 26", "is": "the nearest metal to an H on metal", "neighbours": "O at 1.84, 1.85 and 1.95 Å; H at 1.57 Å; nearest metal Ga at 3.10 Å", "from_the_defect_Å": 1.57, "in_the_perfect_film": "O at 1.83, 1.83, 1.86 and 1.93 Å; nearest metal Zn at 3.13 Å", "moved_from_there_Å": 0.13, "initial-state_shift_in_r²SCAN_eV": -0.2, "of_which_the_change_from_the_perfect_film_eV": -0.02, "shift_with_the_hole_eV": {"r²SCAN": -0.32, "LAK": -0.32, "HSE06": -0.36}}], "other_atoms_within_4_Å": {"columns": "the atom (and its neighbours), its distance from the defect in Å, its initial-state shift in r²SCAN, and the change in that from the perfect film, in eV", "rows": ["Zn 48 (4 O, was 5 O) 2.65 0.47 0.27", "O 99 (InGa2) 2.70 0.50 0.07", "O 97 (InGa2) 2.76 0.41 0.13", "O 124 (GaZn2) 2.80 -0.05 0.11", "O 116 (GaZn2) 2.81 -0.16 -0.07", "O 115 (Ga2Zn) 2.82 -0.34 0.01", "O 137 (Ga2Zn) 2.94 0.30 0.04", "O 73 (In2Ga2) 2.97 0.38 0.07", "Ga 38 (4 O) 3.08 0.61 0.39", "Zn 53 (3 O) 3.17 0.80 0.10", "Ga 28 (4 O) 3.20 0.24 0.16", "In 19 (5 O) 3.31 0.73 0.06", "Ga 39 (4 O) 3.47 -0.07 0.10", "Zn 68 (4 O) 3.57 0.10 0.01", "O 114 (InGaZn) 3.63 0.68 0.12", "O 150 (InGaZn) 3.73 0.04 0.06"]}, "initial-state_shifts_in_r²SCAN_of_the_cell's_95_O": {"mean_change_from_the_perfect_film_of_the_10_within_4_Å_eV": 0.07, "greatest_eV": {"here": 0.79, "at_the_same_sites_in_the_perfect_film": 0.76}, "number_over_+0.8_eV": {"here": 0, "at_the_same_sites_in_the_perfect_film": 0}}, "rough_addition_to_the_shifts_beside_the_defect_if_it_were_alone,_with_no_background_or_free_carriers,_as_a_point_charge_in_the_film's_calculated_static_permittivity_eV": 0.25, "mean_seconds_for_one_hole_on_16_vCPUs,_with_the_last_two_starting_from_r²SCAN's_orbitals": {"the start in PBEsol": 257, "r²SCAN": 448, "LAK": 586, "HSE06": 2392}, "run_times": ["r²SCAN ground state, with core levels and field gradients, in VASP, 2 runs (168 atoms): 601 to 708 s each on 16 vCPUs (AMD EPYC, Intel Xeon).", "single points with a core hole in r²SCAN, then LAK, then HSE06, in VASP, 2 runs (168 atoms): 2,413 to 4,957 s each on 16 vCPUs (Intel Xeon).", "LAK ground state, with core levels and field gradients, in VASP (168 atoms): 1,221 s on 16 vCPUs (Intel Xeon).", "HSE06 ground state, with core levels and field gradients, in VASP (168 atoms): 2,001 s on 16 vCPUs (Intel Xeon)."]}